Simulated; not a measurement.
{"material": "amorphous Ti₈₂La₁₈ oxide", "family": "amorphous high-κ oxides", "design": {"base": "Ti", "second": "La", "second_percent": 18, "third": null, "third_percent": 0, "fourth": null, "fourth_percent": 0, "nitrogen": 0}, "nominal_atomic_percent": {"La": 6.19, "O": 65.64, "Ti": 28.18}, "method": "One cell of this glass, which learned potentials quenched from the melt and DFT then relaxed. One cell's values scatter about the glass's. Springs kept the hot anions from pairing. So fast a quench leaves more disorder than a real glass has, and the composition may really crystallise or unmix. VASP then calculated the cells in r²SCAN+rVV10 at one k-point, without spin. A learned potential proposes how the ions follow a strain or a field, and directions in which it slides are pinned. That can leave one cell's modulus a fifth too high. The moduli are Voigt's averages, an upper bound. Neighbours are counted within 1.32 times the cation's usual distance to its three nearest anions, and their means are over the cations. The mean bond length averages each kind of bond's median. The formation energy is from the elements' crystals and molecules, with no correction. The electrons' responses are plain r²SCAN's. The spectrum is of independent electrons on a finer mesh, with the empty bands raised by HSE06's shift. Tauc's line is fitted where α is 30,000 to 200,000 per cm, and no gap is given where it ends well below the cells' lowest transitions. The index is at 633 nm, from ε∞ in a finite field, with that spectrum's dispersion.", "check_against_measurements": {"summary": "Against measurements on dense films and bulk glasses of oxides and oxynitrides, this method's mean error, and its root-mean-square error in a change, were: density 1% low and 5% (45 cases); Young's modulus 18% low and 21% (29 cases); index 1% high and 3% (34 cases); dielectric constant κ 3% low and 37% (76 cases); Tauc gap 13% low and 23% (31 cases, and 1 with no value). Over amorphous materials of all sorts, they were 1% high and 2% for 50 bond lengths, and 1% high and 13% for 53 coordination numbers. No formation energy or thermal conductivity was compared.", "properties": {"density": {"bar": "met", "least_change_taken_as_resolved": "12%"}, "Young's modulus": {"bar": "missed, with an error in a change of 21% (23% among films), against a bar of 11% and 64% for predicting no change", "least_change_taken_as_resolved": "26%"}, "refractive index": {"bar": "missed, with an error in a change of 4.1% among films, against a bar of 3.5% and 19% for predicting no change", "least_change_taken_as_resolved": "7%"}, "dielectric constant κ": {"bar": "missed, with an error in a change of 37% (45% among films), against a bar of 15% and 90% for predicting no change", "least_change_taken_as_resolved": "57%"}, "Tauc gap": {"bar": "missed, with an error in a change of 23%, against a bar of 9% and 39% for predicting no change", "least_change_taken_as_resolved": "26%"}, "mean bond length": {"bar": "missed, with an error in a change of 2.7% among films, against a bar of 2% and 22% for predicting no change", "least_change_taken_as_resolved": "4%"}, "mean coordination number": {"bar": "missed, with an error in a change of 13% (15% among films), against a bar of 10% and 69% for predicting no change", "least_change_taken_as_resolved": "17%"}}}, "atoms_in_the_cell": {"La": 6, "O": 65, "Ti": 28}, "density_g_per_cm3": 4.437, "youngs_modulus_gpa": 116.525, "mean_coordination": 6.147, "mean_bond_length_angstrom": 2.093, "formation_energy_ev_per_atom": -3.427, "static_dielectric_constant": 28.181, "refractive_index": 2.312, "tauc_gap_ev": 4.242, "bulk_modulus_gpa": 112.157, "shear_modulus_gpa": 43.91, "electronic_dielectric_constant": 5.06, "hse06_gap_between_levels_at_gamma_ev": 4.269, "failures": [], "structure_from_the_learned_potential": {"cubic_cell_side_angstrom": 10.632, "positions_angstrom": {"La": [[6.767, 9.605, 0.672], [2.327, 10.228, 5.609], [10.313, 10.431, 2.629], [6.045, 5.626, 8.435], [4.67, 3.019, 0.493], [6.644, 1.233, 7.803]], "O": [[8.682, 1.687, 3.367], [9.699, 3.556, 4.824], [0.698, 1.874, 1.911], [5.152, 2.2, 6.251], [3.16, 10.013, 9.718], [0.208, 5.897, 9.593], [6.299, 8.11, 7.537], [6.488, 9.502, 4.941], [3.826, 5.049, 9.907], [4.427, 6.81, 6.698], [4.612, 9.936, 1.462], [7.488, 3.736, 1.566], [3.706, 8.507, 4.63], [2.458, 0.227, 2.937], [10.127, 2.235, 7.104], [4.596, 4.576, 4.886], [6.668, 1.459, 0.517], [7.839, 5.618, 3.402], [1.396, 3.836, 3.329], [5.283, 5.374, 1.321], [6.685, 3.413, 9.393], [2.333, 6.023, 4.749], [6.874, 7.567, 2.049], [2.319, 7.047, 10.208], [2.28, 1.14, 7.347], [0.537, 0.639, 9.327], [8.655, 1.513, 9.21], [9.844, 3.223, 10.543], [8.33, 7.88, 5.643], [0.73, 1.404, 4.553], [2.572, 8.632, 7.737], [3.515, 7.336, 2.03], [1.36, 9.222, 1.219], [7.654, 5.838, 10.505], [6.725, 3.46, 4.148], [7.884, 1.257, 5.76], [8.62, 9.996, 7.814], [3.828, 2.832, 2.749], [0.077, 8.042, 6.918], [8.509, 6.485, 8.089], [1.825, 4.403, 0.686], [9.312, 8.074, 3.38], [9.695, 7.159, 1.025], [7.753, 9.904, 2.9], [4.569, 9.834, 6.831], [4.98, 7.657, 9.913], [6.017, 7.097, 4.56], [9.147, 10.36, 0.509], [2.883, 1.468, 0.443], [4.117, 4.26, 7.479], [8.248, 8.437, 9.623], [10.433, 6.128, 4.635], [3.203, 1.871, 4.965], [1.17, 8.603, 4.189], [9.783, 4.551, 2.295], [1.994, 3.85, 6.103], [1.492, 3.195, 8.98], [9.882, 10.137, 5.115], [5.739, 10.198, 9.182], [2.025, 5.914, 7.753], [1.075, 6.694, 2.343], [5.686, 1.177, 3.612], [0.139, 8.474, 9.575], [4.115, 1.991, 8.763], [6.926, 5.009, 6.443]], "Ti": [[3.465, 2.578, 6.919], [2.508, 7.421, 3.607], [1.893, 4.933, 9.497], [6.357, 5.236, 4.86], [8.35, 3.524, 3.277], [9.584, 10.015, 9.467], [7.184, 0.5, 4.188], [9.955, 6.367, 2.875], [7.007, 5.745, 1.592], [1.277, 7.583, 8.222], [2.164, 2.019, 3.322], [10.419, 2.246, 8.905], [0.88, 7.596, 0.64], [0.821, 4.511, 4.855], [3.302, 5.435, 6.343], [9.114, 6.752, 9.811], [3.002, 10.354, 1.171], [4.01, 6.614, 0.427], [8.079, 8.226, 7.513], [7.838, 2.662, 10.566], [2.582, 1.049, 9.219], [4.501, 9.096, 8.597], [5.154, 8.354, 5.766], [9.726, 1.738, 5.419], [7.423, 8.178, 3.808], [10.119, 8.345, 5.204], [4.859, 2.694, 4.322], [0.411, 3.554, 1.356]]}}, "structure_relaxed_by_dft": {"cubic_cell_side_angstrom": 10.634, "positions_angstrom": {"La": [[6.772, 9.612, 0.667], [2.318, 10.227, 5.615], [10.312, 10.443, 2.626], [6.025, 5.629, 8.443], [4.684, 3.02, 0.498], [6.62, 1.254, 7.815]], "O": [[8.673, 1.687, 3.372], [9.689, 3.547, 4.815], [0.704, 1.873, 1.916], [5.141, 2.201, 6.249], [3.181, 10.035, 9.738], [0.208, 5.868, 9.574], [6.288, 8.096, 7.537], [6.475, 9.496, 4.936], [3.833, 5.053, 9.912], [4.406, 6.818, 6.699], [4.626, 9.949, 1.487], [7.499, 3.754, 1.552], [3.693, 8.498, 4.633], [2.451, 0.224, 2.948], [10.168, 2.204, 7.094], [4.592, 4.578, 4.888], [6.668, 1.469, 0.496], [7.855, 5.625, 3.395], [1.391, 3.832, 3.343], [5.291, 5.386, 1.32], [6.68, 3.434, 9.393], [2.325, 6.033, 4.753], [6.889, 7.571, 2.048], [2.31, 7.028, 10.201], [2.309, 1.127, 7.364], [0.535, 0.633, 9.326], [8.654, 1.529, 9.194], [9.852, 3.2, 10.559], [8.341, 7.9, 5.651], [0.728, 1.398, 4.556], [2.603, 8.637, 7.78], [3.48, 7.343, 2.013], [1.358, 9.225, 1.213], [7.642, 5.864, 10.479], [6.711, 3.484, 4.12], [7.876, 1.255, 5.769], [8.645, 9.989, 7.821], [3.823, 2.825, 2.759], [0.153, 8.086, 6.884], [8.545, 6.505, 8.076], [1.825, 4.41, 0.68], [9.315, 8.07, 3.381], [9.706, 7.125, 1.027], [7.76, 9.903, 2.899], [4.579, 9.833, 6.825], [4.975, 7.662, 9.913], [6.031, 7.094, 4.563], [9.145, 10.372, 0.504], [2.872, 1.473, 0.465], [4.116, 4.258, 7.479], [8.248, 8.437, 9.628], [10.423, 6.128, 4.642], [3.191, 1.885, 4.974], [1.153, 8.62, 4.159], [9.784, 4.541, 2.3], [1.982, 3.854, 6.108], [1.502, 3.181, 8.977], [9.852, 10.154, 5.101], [5.747, 10.205, 9.185], [2.04, 5.923, 7.753], [1.061, 6.679, 2.357], [5.689, 1.177, 3.628], [0.128, 8.436, 9.579], [4.127, 2.006, 8.786], [6.926, 5.009, 6.446]], "Ti": [[3.448, 2.581, 6.921], [2.489, 7.431, 3.607], [1.89, 4.929, 9.491], [6.356, 5.239, 4.859], [8.362, 3.516, 3.283], [9.602, 10.004, 9.467], [7.182, 0.484, 4.205], [9.928, 6.359, 2.875], [7.021, 5.74, 1.574], [1.299, 7.584, 8.23], [2.166, 2.024, 3.328], [10.422, 2.239, 8.898], [0.907, 7.587, 0.67], [0.798, 4.513, 4.865], [3.3, 5.429, 6.33], [9.132, 6.763, 9.806], [3.008, 10.358, 1.194], [4.006, 6.611, 0.421], [8.07, 8.225, 7.515], [7.843, 2.672, 10.551], [2.599, 1.064, 9.249], [4.501, 9.1, 8.6], [5.145, 8.348, 5.766], [9.728, 1.712, 5.415], [7.425, 8.183, 3.788], [10.116, 8.362, 5.204], [4.858, 2.691, 4.338], [0.414, 3.553, 1.36]]}}, "run_times": ["melt and quench on the learned potential PET-MAD-S 1.6, 6 runs (99 atoms): 5,981 to 8,918 s each on 4 vCPUs (AMD EPYC, Intel Xeon).", "r²SCAN+rVV10 relaxation in VASP, 6 runs (99 atoms): 430 to 1,816 s each on 16 vCPUs (AMD EPYC, Intel Xeon).", "r²SCAN response to a field in VASP, 4 runs (99 atoms): 1,876 to 2,862 s each on 16 vCPUs (AMD EPYC, Intel Xeon).", "r²SCAN+rVV10 force constants in VASP, 4 runs (99 atoms): 866 to 1,878 s each on 16 vCPUs (AMD EPYC, Intel Xeon).", "r²SCAN+rVV10 elastic constants in VASP, 6 runs (99 atoms): 1,166 to 3,799 s each on 16 vCPUs (AMD EPYC).", "HSE06 levels in VASP, 4 runs (99 atoms): 238 to 409 s each on 16 vCPUs (AMD EPYC, Intel Xeon).", "r²SCAN optical spectrum in VASP, 4 runs (99 atoms): 798 to 1,253 s each on 16 vCPUs (AMD EPYC, Intel Xeon)."]}